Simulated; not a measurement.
{"formula": "Ti2In5", "space_group": "P4/mbm", "property": "surface energy and work function", "of": {"face": "(1 0 0)", "terminations": ["In, with In at 0.64 Å and Ti at 1.80 Å beneath it as cut", "In, with Ti at 1.16 Å beneath it as cut"]}, "method": {"name": "r²SCAN on a slab", "program": "dft", "known_error": "In our r²SCAN tests on four faces of Fe and Ni, work functions were 0.25 to 1.0 eV too low, and Fe's mean surface energy matched measurement; other magnets' are untested."}, "notes": ["The slab was started in the crystal's magnetic order, and no other was tried at the face.", "The surface stress is rough: in our test on one face of a metal, it went from 0.8 to 1.9 N/m with the mesh and the thickness.", "The moments are sizes, for each element's outermost atoms, however deep those lie. Each is within a sphere whose radius is about 0.4 of its atom's shortest bond, so a change in that bond at the face changes the value by that alone.", "The cut breaks 19.9 Ti–In (2.96 to 3.08 Å) and 13.3 In–In (3.01 to 3.07 Å) bonds per nm², for the two new faces together.", "The slab's two sides differ, so its energy and stress are their means, and any pair of numbers is in the order of the terminations.", "The slab is bare and stoichiometric. A learned potential (PET-OMat) chose its cut and starting positions, from which r²SCAN relaxed it, with its middle held. A reconstruction may have been missed, and no other thickness was tried.", "The remaining notes are on the crystal's structure and ground state.", "r²SCAN can give a metal moments that are too large, or that the real one lacks, and can choose the wrong order."], "values": {"mean_surface_energy_J_per_m2": 1.05, "work_function_eV": [4.07, 4.23], "mean_tensile_surface_stress_averaged_over_directions_N_per_m": 1.0, "outer_atoms_move_out_from_slab_middle_A": [{"In": 0.13}, {"In": 0.11}], "moment_within_spheres_of_topmost_atoms_μB": [{"Ti": 0.92}, {"Ti": 1.19}], "their_moment_within_spheres_in_the_crystal_μB": [{"Ti": 0.81}, {"Ti": 0.81}]}, "structure": {"cell": {"a": 10.026, "c": 3.004}, "sites": [["Ti", "4g", 0.1798, 0.6798, 0], ["In", "2c", 0, 0.5, 0.5], ["In", "8j", 0.064, 0.207, 0.5]], "relaxed_in": "r²SCAN", "starting_structure": "a measured one from the Crystallography Open Database", "slab": {"atoms": 28, "thickness_A": 20.1, "surface_cell": {"a": 3.0, "b": 10.03, "gamma": 90.0}}}, "ground_state": {"method": "r²SCAN", "program": "dft", "energy_above_hull_meV_per_atom": 0, "magnetic_order": "antiferromagnetic"}, "notes_on_the_results": {"notes": ["Another cut of this face gives 1.03 J/m²."]}, "run_times": {"this_property": ["The learned potential PET-OMat, first guess at the structure, which DFT may not use (14 atoms): 11 s on 4 vCPUs (AMD EPYC).", "The learned potential PET-OMat, screening and relaxations of candidate slabs, 3 runs (at most 96 atoms): from 45 s (1 face) to 2.0 min (9 faces) on 16 vCPUs (Intel Xeon), summing to 3.5 min.", "r²SCAN relaxation in a fixed cell, 6 runs (spin-polarised, cell with vacuum): from 4.2 min (28 atoms, 36 k-points, 3 steps) to 67 min (56 atoms, 24 k-points, 5 steps) on 16 vCPUs (AMD EPYC), summing to 3.0 h.", "r²SCAN single point, 2 runs (56 atoms, 36 k-points, spin-polarised, cell with vacuum): 10 to 12 min each on 32 vCPUs.", "r²SCAN single point, 8 runs (spin-polarised): from 2.0 min (14 atoms, 756 k-points) to 33 min (56 atoms, 54 k-points, cell with vacuum) on 16 vCPUs, summing to 70 min.", "Together these used 80 vCPU-hours.", "These runs were for 6 cuts of its faces together."]}}